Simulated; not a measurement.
{"fragment": "CHNH", "formula": "CH2N", "face": "CoSi(100)", "about": "Part of a network of reactions for the thermal atomic layer deposition of CoSi on itself. The slab was cut from the crystal at rev-vdW-DF2's lattice (a = 4.419 Å), and is 7.5 Å thick, with its lowest 50% of atoms held and Co and Si outermost. In rev-vdW-DF2 it had the lowest surface energy, by only 1 to 3%, of 29 endings of 6 low-index faces that aren't polar, each in its smallest cell, at chemical potentials midway between those of the film's equilibria with its two neighbouring solids. In rev-vdW-DF2's tests of this slab with Cl, CO and an adatom, a finer k-mesh than the energies' moved an energy of adsorption by up to 0.008 eV (0.5%), a wider cell (where the site was the same) by 0.005 eV (0.3%), and more held layers by 0.01 eV (0.7%), where the percentages are of those energies' mean size. The clean slab has no moment in rev-vdW-DF2, but r²SCAN+rVV10 has a magnetic state that is 20 meV an atom lower, which isn't used.", "method": "Plane-wave PAW DFT. rev-vdW-DF2 made the structures and vibrations, from starts that learned potentials proposed, and r²SCAN+rVV10, optB88-vdW and RPBE are single points on those structures. optB88-vdW is close kin to rev-vdW-DF2, so their agreement shows little, and RPBE has no dispersion, so it binds large fragments too weakly. A star marks what is adsorbed. Each fragment is alone in its cell on a clean face, where a film that grows is crowded and rough. Energies are electronic, with no zero-point energy unless they say so. The slab is Co48Si48, with its lowest 48 atoms held, in a cell of 1.17 nm² by 22.5 Å, with a dipole correction. Its k-mesh is 2×2 shifted for structures and 3×3 for energies, which are extrapolated from a Gaussian smearing of 0.2 eV. Each energy had a search for lower electronic states. rev-vdW-DF2's also tested for a magnet, and the other methods have spin only where it found one. Free molecules and solids were relaxed in rev-vdW-DF2 too, in cells and meshes of their own, and each method has one cutoff for them and the slab. Atoms count as bonded within 1.22 times the sum of their covalent radii plus 0.1 Å, and hollows of different stacking aren't told apart. Wavenumbers are with the slab held still, so by the reduced mass the stretch of a bond to one of its atoms is too low, by up to about half where that atom is much the lighter.", "search": "The learned potential PET-MAD relaxed 40 starts, which were made by docking it at random sites. It then tried 16 changes to the lowest. Another learned potential relaxed 96 more starts. DFT relaxed 5 of the proposed structures.", "known_errors": ["Against 9 binding energies of H, O and small molecules on Ru, Rh and Ir, derived from measurements, the mean absolute error was 0.33 eV (29% of the mean size) in rev-vdW-DF2, 0.49 (43%) in r²SCAN+rVV10, 0.33 (29%) in optB88-vdW and 0.29 (25%) in RPBE. In rev-vdW-DF2, all of them were too strong. RPBE's error is mostly that of NH₃ and two alkanes, which it binds too weakly or not at all. In rev-vdW-DF2, 7 differences between them of over 0.2 eV (0.61 on average) were 25% off, and 100% had the right sign. So rev-vdW-DF2 missed our pass mark (0.2 eV and 25%, with differences under 50% off and 85% right in sign). Trends between faces are barely tested. No measured case had a halogen, a precursor or a large ligand, or was on Mo or a compound.", "A random 75 early fragments were searched again, about three times as hard and from another seed. In rev-vdW-DF2 that found a state over 0.1 eV lower (3% of a mean formation energy) in 6 of them, by at most 0.8 eV. The larger ones among them had had about 50 to 65 starts on PET-MAD, where later ones have 112."], "formation_energy_eV": {"reaction": "CH4(g) + NH3(g) → CHNH* + 2.5 H2(g)", "rev-vdW-DF2": 1.17, "r²SCAN+rVV10": 1.31, "optB88-vdW": 1.13, "RPBE": 1.82, "range": "0.69 eV, 51% of their mean size (0.18 eV without RPBE)", "signs": "agree"}, "in_rev-vdW-DF2": {"bonded": "C to 1 Co; N to 1 Si", "bonds_to_the_slab_Å": {"C1–Co(s)": [1.85], "N3–Si(s)": [1.84]}, "own_bonds_Å": {"C1–H2": 1.1, "C1–N3": 1.32, "N3–H4": 1.02}, "bader_charge_e": -0.66, "bader_charges_e": {"C1": 0.36, "H2": 0.04, "N3": -1.45, "H4": 0.38}, "work_function_eV": {"clean": 4.79, "with_it": 4.26}, "d_band_centre_of_the_bonded_atoms_when_clean_eV": -1.05, "largest_move_of_a_slab_atom_Å": 0.18, "poses_and_their_eV_above_it_on_the_structures_mesh": [["C to 1 Co; N to 1 Si", 0.0], ["C to 1 Co; N to 1 Si", 0.18], ["C to 1 Co and 1 Si; N to 1 Co and 1 Si", 0.25], ["C to 1 Si; N to 1 Co", 0.27], ["C to 1 Co and 1 Si; N to 1 Co and 1 Si", 0.29]], "structure_Å": "C1 0.00 0.00 1.76; H2 0.48 -0.30 2.71; N3 -1.20 0.56 1.86; H4 -1.67 0.74 2.75; Co(s) 0.68 -0.22 0.05; Si(s) -1.59 0.94 0.11"}, "run_times": ["a search for a fragment's poses with the learned potential PET-MAD (100 atoms): 266 s on 16 vCPUs (AMD EPYC).", "relaxations with a learned potential, and not DFT (100 atoms): 13 s on one shared H100.", "rev-vdW-DF2 relaxation of a slab, 6 runs (96 to 100 atoms): 26 to 126 s each on 16 vCPUs (AMD EPYC).", "rev-vdW-DF2 single point on a slab, with a search for lower electronic states, 3 runs (96 to 100 atoms): 20 to 714 s each on 16 vCPUs (AMD EPYC).", "r²SCAN+rVV10 single point on a slab, with a search for lower electronic states, 2 runs (96 to 100 atoms): 140 to 201 s each on 16 vCPUs (AMD EPYC).", "optB88-vdW single point on a slab, with a search for lower electronic states, 2 runs (96 to 100 atoms): 38 to 61 s each on 16 vCPUs (AMD EPYC).", "RPBE single point on a slab, with a search for lower electronic states, 2 runs (96 to 100 atoms): 33 to 68 s each on 16 vCPUs (AMD EPYC).", "rev-vdW-DF2 force constants of an adsorbate by finite differences in the DFT code (100 atoms): 579 s on 16 vCPUs (AMD EPYC)."]}